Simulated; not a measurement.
{"material": "W on GaN(000-1)", "family": "contacts to nitride semiconductors", "design": {"semiconductor": "GaN", "face": "(000-1)", "contact": "W"}, "name": "W on GaN(000-1)", "semiconductor": "GaN", "semiconductor_face": "(000-1)", "contact": "W", "contact_structure": "bcc", "contact_space_group": "Im-3m", "spin": "none, so any magnetic order is left out", "terminating_element": null, "segregated_element": null, "method": "Periodic cells of alternating semiconductor and contact, each with two interfaces and its own orientation of the contact, which takes the strain. The learned potential PET-MAD chose each cell's endings and arrangement. Our DFT code then relaxed all but the semiconductor's middle in r²SCAN (PAW, 480 eV). A barrier joins r²SCAN's Fermi level to the bulk's HSE06 band edges through the electrostatic potential in that middle, with spin–orbit coupling in the valence edge. It is the named face's, and the interface energy is the mean of that face's and the opposite one's. The interface energy is against the bulk semiconductor and the strained contact, whose strain energy is the learned potential's, at the chemical potentials given, and against the pure element for any added atoms. A relaxation has settled once its forces are under 0.12 eV/Å and the next step promises under 0.03 eV, or once they are under 0.35 eV/Å and two steps have gained under 0.03 eV.", "check_against_measurements": {"summary": "This method failed its comparison with measurements on such contacts. Against published electron barriers of 13 contacts on GaN and AlN, it was 1.16 eV off (root mean square), though studies of n-type and p-type layers differ by more than that among themselves. Within one study, the difference between two contacts was 1.00 eV off, which is worse than the 0.42 eV of predicting none. AlGaN₂, BN, most compounds and interface energies are unchecked. That comparison came before the search was made to favour stoichiometric faces, and a rerun of most of its cases was still worse than predicting none. The calculated gaps of GaN and AlN are 3.15 and 5.61 eV, against a measured 3.43 (Liu et al., MRS Proceedings) and 6.02 (Physical Review B 82, 075208, 2010). So these values are this method's, and aren't known to be a real contact's.", "properties": {}}, "notes": ["with one cell, the barrier is that of the arrangement found, and another search could give a different one", "on this polar face the barrier is rough, as the potential's slope in the semiconductor's middle is followed in a straight line to the face", "every interface is clean and at 0 K; the search lets the outer 3 to 4 Å of each crystal mix, which for a reactive metal can take up most or all of the contact, as that may be only 11 Å thick", "the search is short and can miss the lowest arrangement, and the barriers have no image lowering or band bending", "the k-mesh is shifted to leave out the zone's centre, so states at a band's very edge aren't sampled; a negative barrier means that the Fermi level lies in the band, and its size is rough", "VASP supplied the band edges' small steps from the k-mesh to the true extrema, and the spin–orbit shift", "the search could add or remove outer atoms, so the element that meets the contact needn't be the one that usually ends this face"], "electron_barrier_eV": 1.64, "hole_barrier_eV": 1.51, "hse06_band_gap_eV": 3.15, "interface_energy_J_per_m2": 1.97, "values_are": "means over the cells", "cells_without_a_result": 0, "barrier_standard_error_eV": 0.27, "barrier_standard_error_is": "from the 0.27 eV by which such a contact's cells usually scatter", "chemical_potentials_against_the_elements_eV": {"Ga": -0.65, "N": -0.65, "W": 0.0}, "cells": [{"contact_face": "(110)", "contact_strains_percent": [2.7, 0.6], "area_angstrom2": 44.0, "formula": "Ga39N42W36", "electron_barrier_eV": 1.64, "hole_barrier_eV": 1.51, "interface_energy_J_per_m2": 1.97, "rough_electron_barrier_at_the_opposite_face_eV": 0.42, "k_mesh": [6, 4, 1], "largest_force_eV_per_angstrom": 0.071, "relaxation_settled": true, "thickest_mixed_layer_angstrom": 0.0, "contact_atoms": 36, "contact_atoms_over_3.6_angstrom_from_the_semiconductors": 19, "structure_from_the_learned_potential": {"lattice_angstrom": [[4.783, 2.761, 0.0], [-6.377, 5.523, 0.0], [-1.022, 2.379, 34.363]], "species": ["W", "W", "W", "W", "W", "W", "W", "W", "W", "W", "W", "N", "W", "N", "N", "N", "N", "N", "Ga", "Ga", "Ga", "Ga", "Ga", "N", "N", "N", "N", "N", "Ga", "Ga", "Ga", "Ga", "Ga", "N", "N", "N", "N", "N", "Ga", "Ga", "Ga", "Ga", "Ga", "N", "N", "N", "N", "N", "Ga", "Ga", "Ga", "Ga", "Ga", "N", "N", "N", "N", "N", "Ga", "Ga", "Ga", "Ga", "Ga", "N", "N", "N", "N", "N", "Ga", "Ga", "Ga", "Ga", "Ga", "N", "N", "N", "N", "N", "Ga", "Ga", "Ga", "Ga", "Ga", "N", "N", "N", "N", "N", "Ga", "Ga", "Ga", "Ga", "N", "W", "W", "W", "W", "W", "W", "W", "W", "W", "W", "W", "W", "W", "W", "W", "W", "W", "W", "W", "W", "W", "W", "W", "W"], "cartesian_positions_angstrom": [[-1.405, 4.105, -13.484], [-3.538, 5.927, -13.481], [3.105, 3.633, -13.461], [-1.175, 7.322, -13.435], [1.018, 5.467, -13.429], [0.719, 2.255, -13.366], [-1.256, 5.647, -11.259], [-3.698, 4.383, -11.258], [-1.292, 2.776, -11.14], [2.716, 1.729, -11.128], [0.183, 0.302, -11.085], [0.714, 2.257, -11.112], [1.241, 4.21, -11.066], [3.121, 3.644, -10.138], [-4.481, 5.745, -9.959], [-0.494, 4.272, -9.954], [-1.979, 6.932, -9.956], [-2.975, 3.097, -9.952], [3.184, 3.676, -8.136], [-4.753, 6.358, -8.083], [-0.062, 3.742, -8.083], [-1.627, 6.487, -8.068], [-3.162, 3.626, -8.066], [1.563, 2.74, -7.58], [-0.021, 5.573, -7.447], [-3.15, 5.473, -7.445], [-0.015, 0.03, -7.439], [-1.575, 2.725, -7.436], [-3.176, 5.509, -5.487], [-1.587, 2.748, -5.488], [-0.004, 5.537, -5.488], [-0.005, 0.011, -5.49], [1.587, 2.756, -5.548], [-4.777, 6.446, -4.889], [-3.182, 3.673, -4.868], [-1.597, 6.45, -4.868], [3.172, 3.67, -4.88], [0.007, 3.682, -4.889], [-4.783, 6.443, -2.917], [-3.188, 3.682, -2.917], [-1.594, 6.443, -2.917], [3.188, 3.682, -2.917], [0.0, 3.682, -2.917], [-3.188, 5.522, -2.277], [-1.594, 2.761, -2.277], [0.0, 5.522, -2.277], [0.0, 0.0, -2.277], [1.594, 2.761, -2.277], [-3.188, 5.522, -0.32], [-1.594, 2.761, -0.32], [0.0, 5.522, -0.32], [0.0, 0.0, -0.32], [1.594, 2.761, -0.32], [-4.783, 6.443, 0.32], [-3.188, 3.682, 0.32], [-1.594, 6.443, 0.32], [3.188, 3.682, 0.32], [0.0, 3.682, 0.32], [-4.783, 6.443, 2.277], [-3.188, 3.682, 2.277], [-1.594, 6.443, 2.277], [3.188, 3.682, 2.277], [0.0, 3.682, 2.277], [-3.188, 5.522, 2.917], [-1.594, 2.761, 2.917], [0.0, 5.522, 2.917], [0.0, 0.0, 2.917], [1.594, 2.761, 2.917], [-3.201, 5.526, 4.865], [-1.577, 2.768, 4.864], [-0.002, 5.518, 4.859], [0.005, 0.008, 4.859], [1.59, 2.764, 4.888], [-4.787, 6.43, 5.524], [-3.187, 3.676, 5.5], [-1.598, 6.444, 5.502], [3.202, 3.692, 5.484], [-0.007, 3.704, 5.53], [-3.176, 3.671, 7.424], [-1.601, 6.452, 7.426], [3.143, 3.649, 7.427], [0.076, 3.68, 7.511], [1.564, 0.981, 7.5], [1.617, 2.769, 8.058], [-1.566, 2.762, 8.065], [-3.186, 5.497, 8.07], [4.742, 2.75, 8.115], [-0.005, 5.576, 8.144], [-1.533, 2.669, 9.942], [-3.173, 5.435, 9.96], [4.459, 2.649, 10.015], [-0.027, 5.98, 10.033], [0.336, 2.972, 10.918], [-4.82, 5.073, 12.063], [1.92, 2.774, 12.069], [-0.574, 1.434, 12.079], [-2.825, 3.27, 12.095], [-2.377, 6.494, 12.084], [-0.373, 4.493, 12.089], [1.94, 4.378, 14.253], [1.7, 1.195, 14.251], [-2.571, 4.855, 14.292], [-0.184, 6.244, 14.305], [4.112, 2.556, 14.312], [-0.46, 3.016, 14.32], [-2.703, 3.246, 16.506], [-0.577, 1.405, 16.493], [-4.811, 5.085, 16.5], [-0.305, 4.628, 16.506], [1.817, 2.787, 16.492], [-2.432, 6.469, 16.494], [1.944, 4.406, 18.72], [4.085, 2.558, 18.69], [-0.178, 6.236, 18.721], [-0.435, 3.023, 18.722], [1.682, 1.18, 18.688], [-2.556, 4.851, 18.723]]}, "structure_relaxed_in_r2scan": {"lattice_angstrom": [[4.783, 2.761, 0.0], [-6.377, 5.523, 0.0], [-1.021, 2.367, 34.339]], "species": ["W", "W", "W", "W", "W", "W", "W", "W", "W", "W", "W", "N", "W", "N", "N", "N", "N", "N", "Ga", "Ga", "Ga", "Ga", "Ga", "N", "N", "N", "N", "N", "Ga", "Ga", "Ga", "Ga", "Ga", "N", "N", "N", "N", "N", "Ga", "Ga", "Ga", "Ga", "Ga", "N", "N", "N", "N", "N", "Ga", "Ga", "Ga", "Ga", "Ga", "N", "N", "N", "N", "N", "Ga", "Ga", "Ga", "Ga", "Ga", "N", "N", "N", "N", "N", "Ga", "Ga", "Ga", "Ga", "Ga", "N", "N", "N", "N", "N", "Ga", "Ga", "Ga", "Ga", "Ga", "N", "N", "N", "N", "N", "Ga", "Ga", "Ga", "Ga", "N", "W", "W", "W", "W", "W", "W", "W", "W", "W", "W", "W", "W", "W", "W", "W", "W", "W", "W", "W", "W", "W", "W", "W", "W"], "cartesian_positions_angstrom": [[-1.41, 4.099, -13.46], [-3.554, 5.925, -13.455], [3.096, 3.632, -13.423], [-1.189, 7.307, -13.413], [1.009, 5.469, -13.408], [0.706, 2.251, -13.371], [-1.259, 5.643, -11.25], [-3.709, 4.381, -11.24], [-1.293, 2.747, -11.133], [2.705, 1.753, -11.116], [0.184, 0.313, -11.091], [0.707, 2.253, -11.019], [1.226, 4.192, -11.064], [3.122, 3.64, -10.134], [-4.488, 5.732, -9.947], [-0.514, 4.277, -9.945], [-1.986, 6.936, -9.96], [-2.973, 3.085, -9.96], [3.183, 3.677, -8.143], [-4.75, 6.358, -8.092], [-0.065, 3.75, -8.094], [-1.624, 6.491, -8.086], [-3.162, 3.632, -8.083], [1.561, 2.743, -7.576], [-0.018, 5.579, -7.447], [-3.147, 5.478, -7.445], [-0.014, 0.031, -7.442], [-1.577, 2.73, -7.441], [-3.174, 5.512, -5.492], [-1.587, 2.75, -5.495], [-0.002, 5.539, -5.494], [-0.005, 0.012, -5.496], [1.586, 2.757, -5.553], [-4.776, 6.448, -4.889], [-3.18, 3.676, -4.867], [-1.594, 6.453, -4.867], [3.172, 3.672, -4.88], [0.007, 3.684, -4.889], [-4.783, 6.443, -2.917], [-3.188, 3.682, -2.917], [-1.594, 6.443, -2.917], [3.188, 3.682, -2.917], [0.0, 3.682, -2.917], [-3.188, 5.522, -2.277], [-1.594, 2.761, -2.277], [0.0, 5.522, -2.277], [0.0, 0.0, -2.277], [1.594, 2.761, -2.277], [-3.188, 5.522, -0.32], [-1.594, 2.761, -0.32], [0.0, 5.522, -0.32], [0.0, 0.0, -0.32], [1.594, 2.761, -0.32], [-4.783, 6.443, 0.32], [-3.188, 3.682, 0.32], [-1.594, 6.443, 0.32], [3.188, 3.682, 0.32], [0.0, 3.682, 0.32], [-4.783, 6.443, 2.277], [-3.188, 3.682, 2.277], [-1.594, 6.443, 2.277], [3.188, 3.682, 2.277], [0.0, 3.682, 2.277], [-3.188, 5.522, 2.917], [-1.594, 2.761, 2.917], [0.0, 5.522, 2.917], [0.0, 0.0, 2.917], [1.594, 2.761, 2.917], [-3.198, 5.525, 4.872], [-1.576, 2.769, 4.874], [0.0, 5.52, 4.866], [0.004, 0.008, 4.865], [1.592, 2.768, 4.897], [-4.786, 6.432, 5.509], [-3.186, 3.678, 5.5], [-1.595, 6.445, 5.498], [3.204, 3.694, 5.484], [-0.005, 3.706, 5.527], [-3.17, 3.675, 7.434], [-1.593, 6.455, 7.432], [3.151, 3.656, 7.446], [0.072, 3.685, 7.523], [1.566, 0.983, 7.489], [1.617, 2.77, 8.042], [-1.564, 2.765, 8.074], [-3.184, 5.511, 8.06], [4.756, 2.755, 8.109], [0.0, 5.58, 8.156], [-1.541, 2.689, 9.963], [-3.246, 5.517, 9.952], [4.576, 2.631, 10.022], [0.04, 5.997, 10.05], [0.344, 2.967, 10.92], [-4.84, 5.066, 12.064], [1.899, 2.749, 12.088], [-0.567, 1.426, 12.1], [-2.829, 3.246, 12.098], [-2.409, 6.493, 12.099], [-0.388, 4.466, 12.087], [1.928, 4.372, 14.265], [1.688, 1.167, 14.279], [-2.584, 4.838, 14.286], [-0.198, 6.22, 14.303], [4.089, 2.547, 14.307], [-0.461, 3.002, 14.31], [-2.712, 3.23, 16.497], [-0.587, 1.388, 16.501], [-4.824, 5.069, 16.495], [-0.319, 4.613, 16.504], [1.808, 2.772, 16.496], [-2.444, 6.452, 16.497], [1.941, 4.391, 18.714], [4.073, 2.548, 18.686], [-0.185, 6.213, 18.724], [-0.448, 3.017, 18.725], [1.673, 1.158, 18.688], [-2.57, 4.837, 18.714]]}}], "notes_on_the_results": {"known_limit": "This design's search didn't favour stoichiometric faces.", "notes": ["the chemical potentials given are in the middle of the range that the two crystals allow; the search could add or remove atoms at those, as if from a reservoir, and the interface energy includes what that gained; had the two crystals been their only source, with pure elements left over, the same cells would give about 2.3 J/m², or less if those elements reacted in turn"]}, "run_times": ["structure search with the learned potential PET-MAD, 2 runs (67 to 117 atoms): 274 to 457 s each on 16 vCPUs (AMD EPYC).", "r²SCAN relaxation in our DFT code (117 atoms): 144 s on 16 vCPUs (AMD EPYC).", "r²SCAN single point in our DFT code (117 atoms): 1,050 s on 16 vCPUs (Intel Xeon)."]}